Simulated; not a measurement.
{"formula": "KMg3(CO3)4", "space_group": "R32", "property": "relaxed structure and formation energy", "method": {"name": "r²SCAN", "program": "dft", "known_error": "On oxides and halides in our tests, it missed measured formation enthalpies by 0.07 eV per atom and volumes by 1% on average. Its competing phases and elements may have used any of our builds. Put on one zero, their energies agreed within 0.13 meV per atom in nine of ten, but about one magnetic run in fifty ended in another state."}, "notes": ["A learned potential took the relaxation's first steps, and DFT finished it. No distortion of lower symmetry was looked for, except any that an order of spins or orbitals brings, so the crystal may be unstable against one.", "The hull is built from a list of measured and predicted phases of these elements, in the same method. Most of those were relaxed by a learned potential and then loosely by DFT, which in a few left the potential's cell as it was.", "The states at the Fermi level are averaged over about 0.1 eV.", "A label such as C1 counts that element's sites, in the structure's order.", "The formation energy is relative to bcc K, hcp Mg, graphite and O₂ molecules.", "Our list of phases has no other structure of this formula, so none was compared.", "Without a U, r²SCAN can turn an insulating oxide or halide with moments into a metal.", "r²SCAN can give a metal moments that are too large, or that the real one lacks, and can choose the wrong order."], "caution": "Some of these results are doubtful; see the notes after them.", "structure": {"cell": {"a": 9.538, "c": 8.152}, "sites": [["K", "3a", 0, 0, 0], ["Mg", "9d", 0.5506, 0, 0], ["C", "3b", 0, 0, 0.5], ["C", "9e", 0.4513, 0, 0.5], ["O", "9e", 0.5876, 0, 0.5], ["O", "9e", 0.8655, 0, 0.5], ["O", "18f", 0.0115, 0.2157, 0.2027]], "relaxed_in": "r²SCAN", "before_relaxation": {"source": "a calculated one from the Alexandria database", "space_group": "R32", "cell": {"a": 9.647, "c": 8.319}, "sites": [["K", "3a", 0, 0, 0], ["Mg", "9d", 0.5491, 0, 0], ["C", "3b", 0, 0, 0.5], ["C", "9e", 0.453, 0, 0.5], ["O", "9e", 0.5892, 0, 0.5], ["O", "9e", 0.8656, 0, 0.5], ["O", "18f", 0.0091, 0.2139, 0.2043]]}}, "values": {"formation_energy_eV_per_atom": -2.007, "energy_above_hull_meV_per_atom": 50, "cohesive_energy_eV_per_atom": 5.53, "band_gap_eV": 0.0, "states_at_fermi_level_per_eV_per_atom": 0.35, "unenhanced_sommerfeld_coefficient_mJ_per_K2_per_mol_of_atoms": 0.82, "density_g_per_cm3": 2.73, "volume_Å3_per_atom": 10.7, "magnetic_order": "ferromagnetic", "kind_of_order_is_decided_in_this_method": false, "net_moment_μB_per_formula_unit": 1.0, "dimensions_of_bonding": 3, "is_polar": false, "nearest_neighbours_Å": {"C–O": 1.27, "Mg–O": 2.01, "K–O": 2.6}, "neighbours": {"K": "6 O at 2.60 Å [KO₆ trigonal prism; 6 more O at 3.18 Å]", "Mg": "6 O (2 at 2.01, 2 at 2.12 and 2 at 2.14 Å) [MgO₆ octahedron, angles 77 to 97°]", "C1 and C2": "3 O at 1.27 to 1.30 Å", "O1 and O2": "1 C at 1.28 to 1.30 Å and 2 Mg at 2.12 to 2.14 Å", "O3": "1 C at 1.27 Å, 1 Mg at 2.01 Å and 1 K at 2.60 Å"}, "shortest_distances_of_other_pairs_Å": {"Mg–Mg": 3.33, "K–Mg": 3.9}, "lowest_mixture_of_other_formulas": [{"formula": "MgCO3", "space_group": "R-3c", "share_of_atoms": 0.75, "formation_energy_eV_per_atom": -2.211, "structure_is_from": "the Materials Project"}, {"formula": "K2C2O5", "space_group": "P2_1", "share_of_atoms": 0.225, "formation_energy_eV_per_atom": -1.768, "structure_is_from": "our own calculations"}, {"formula": "O2", "space_group": "C2/m", "share_of_atoms": 0.025, "formation_energy_eV_per_atom": -0.028, "structure_is_from": "the Materials Project"}], "energy_above_that_mixture_meV_per_atom": 50}, "notes_on_the_results": {"notes": ["Through its 6 O, Mg shares edges with 2 Mg, and corners with 6 C. Through its 3 O, C1 shares corners with 6 Mg. Through its 3 O, C2 shares corners with 4 Mg. That count leaves out K.", "The magnetic order is undecided, since a rougher run with opposed spins, which are slight within the atomic spheres, ended near or below parallel spins and wasn't followed up.", "Any gap is under 0.05 eV. Its Fermi level lies about 0.1 eV below a gap of about 5.6 eV, with 1 hole between them for every 20 atoms. A functional without exact exchange, or a high symmetry, can spread out a carrier that the real crystal traps."]}, "run_times": {"relaxation_and_ground_state": ["The learned potential PET-MAD, first guess at the structure, which DFT may not use (20 atoms): 14 s on 4 vCPUs (AMD EPYC).", "r²SCAN single point, 6 runs (20 atoms): from 12 s (54 k-points, spin-polarised) to 31 s (100 k-points, spin-polarised, light settings) on 4 vCPUs, summing to 2.3 min.", "r²SCAN single point, 6 runs: from 9 s (20 atoms, 486 k-points) to 43 s (40 atoms, 64 k-points, spin-polarised, light settings) on 16 vCPUs, summing to 1.9 min.", "r²SCAN relaxation (20 atoms, 176 k-points, spin-polarised, 6 steps): 16 s on 16 vCPUs (AMD EPYC).", "r²SCAN single point with band energies, 2 runs (20 atoms, 486 k-points, spin-polarised): 45 s (bands at 10 k-points) and 70 s (bands at 132 k-points) on 16 vCPUs (Intel Xeon).", "Together these used 76 vCPU-minutes."]}}